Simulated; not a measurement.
{"formula": "Pr2Cu2Cd", "space_group": "C2/m", "property": "plasma frequency and Fermi velocity", "method": {"name": "r²SCAN", "program": "Our DFT code and BoltzTraP2 26.3.1", "known_error": "In our tests on 28 metals, its plasma frequencies missed the measured ones by 13% in the median and were mostly too high, most of all in the magnets Fe and FeSn, at 1.7 and 2.6 times the measured."}, "notes": ["BoltzTraP2 interpolated the bands from 5627 irreducible k-points. The sums over the Fermi surface are at 300 K, without spin–orbit coupling. The plasma frequency is Drude's, unscreened. All electrons are taken to have one mean free path λ, which isn't calculated. Correlations that make electrons heavier are left out.", "The remaining notes are on the crystal's structure and ground state.", "Pr is calculated as trivalent, with its 4f electrons held in the core, so their moment and levels are left out. Its PAW file is pslibrary's, regenerated with an added f projector that was set by agreement with VASP."], "values": {"plasma_frequency_eV": 3.61, "rms_fermi_velocity_1e5_m_per_s": 3.86, "resistivity_times_mean_free_path_1e-16_ohm_m2": 15.9, "lowest_plasma_frequency_eV": 3.2, "highest_plasma_frequency_eV": 4.05, "resistivity_times_mean_free_path_along_best_axis_1e-16_ohm_m2": 13.3, "resistivity_times_mean_free_path_along_worst_axis_1e-16_ohm_m2": 17.7}, "structure": {"cell": {"a": 8.503, "b": 7.556, "c": 7.602, "beta": 106.26}, "sites": [["Pr", "4i", 0.1804, 0, 0.7346], ["Pr", "4i", 0.3121, 0, 0.2629], ["Cu", "8j", 0.1019, 0.2544, 0.4076], ["Cd", "4g", 0, 0.2586, 0]], "relaxed_in": "r²SCAN", "starting_structure": "a calculated one from the Materials Project"}, "ground_state": {"method": "r²SCAN", "program": "our DFT code", "energy_above_hull_meV_per_atom": 3, "magnetic_order_without_4f_moments": "none"}, "notes_on_the_results": {"notes": ["The plasma frequency is 4.05 eV along a, 3.53 along b and 3.20 normal to the ab plane, with a root mean square of 3.61. On their own k-mesh, these sums have 0.79 states per eV and atom at the Fermi level.", "The resistivity times λ is 13.3 × 10⁻¹⁶ Ω m² along a, 17.5 along b and 17.7 normal to the ab plane, with a harmonic mean of 15.9."]}, "run_times": {"this_property": ["Our DFT code, r²SCAN single point with band energies, 14 runs (10 atoms, 192 k-points): from 10 s (bands at 93 k-points) to 48 s (bands at 1,125 k-points) on 16 vCPUs, summing to 8.3 min.", "BoltzTraP2, band interpolation and Boltzmann transport, 4 runs (10 atoms, 8 bands): from 2 s (93 irreducible k-points) to 16 s (1,944 irreducible k-points) on 4 vCPUs (AMD EPYC), summing to 25 s.", "BoltzTraP2, band interpolation and Boltzmann transport (10 atoms, 8 bands, 5,627 irreducible k-points): 78 s on 32 vCPUs (Intel Xeon).", "Together these used 2.9 vCPU-hours."]}}